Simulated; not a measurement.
{"formula": "Ba2ReO5(OH)", "space_group": "Cm", "property": "Bader charges", "method": {"name": "r²SCAN, with Bader's analysis of the density", "program": "our DFT code", "known_error": "In our tests on over 100 crystals, our DFT code's and VASP's mean charges of an element differed by 0.01 e in the median, and by about 0.3 e at most, in perchlorates, where our DFT code's match a calculation with all the electrons."}, "notes": ["Sites are numbered by element in the order of the structure's list, and are given only where an element's atoms differ by 0.05 e or more.", "A Bader charge is not an oxidation state: in a salt it's usually smaller, and in an alloy it also counts how the atoms share the space.", "Our own script averages the atoms' charges, and gives any maximum of the density on a bond between two like atoms of a non-metal or metalloid to those atoms.", "The values leave out spin–orbit coupling.", "The remaining notes are on the crystal's structure and ground state.", "The gap in r²SCAN is typically 20 to 30% too narrow, by our tests."], "structure": {"cell": {"a": 8.04, "b": 8.718, "c": 5.599, "beta": 131.96}, "sites": [["Ba", "4b", 0, 0.2391, 0], ["Re", "2a", 0.4991, 0, 0.4942], ["O", "2a", 0.1814, 0, 0.4023], ["O", "2a", 0.2842, 0, 0.049], ["O", "2a", 0.6287, 0, 0.9136], ["O", "2a", 0.7441, 0, 0.552], ["O", "4b", 0.4669, 0.2115, 0.482], ["H", "2a", 0.1749, 0, 0.5687]], "relaxed_in": "r²SCAN", "starting_structure": "a calculated one from the Alexandria database"}, "values": {"mean_charges_e": {"Ba": 1.65, "Re": 3.03, "O": -1.15, "H": 0.58}, "charges_of_unlike_sites_e": {"O1": -1.3, "O2": -1.15, "O3": -1.1, "O4": -1.04, "O5": -1.16}, "mean_basin_volumes_Å3": {"Ba": 23.2, "Re": 8.7, "O": 14.7, "H": 2.6}}, "ground_state": {"method": "r²SCAN", "program": "our DFT code", "energy_above_hull_meV_per_atom": 0, "magnetic_order": "none"}, "run_times": {"this_property": ["Our DFT code, r²SCAN single point with Bader charges (10 atoms, 252 k-points): 14 s on 4 vCPUs (AMD EPYC)."]}}